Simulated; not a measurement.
{"formula": "Fe7Co", "space_group": "C2/m", "property": "Bader charges", "method": {"name": "r²SCAN, with Bader's analysis of the density", "program": "our DFT code", "known_error": "In our tests on over 100 crystals, our DFT code's and VASP's mean charges of an element differed by 0.01 e in the median, and by about 0.3 e at most, in perchlorates, where our DFT code's match a calculation with all the electrons."}, "notes": ["Sites are numbered by element in the order of the structure's list, and are given only where an element's atoms differ by 0.05 e or more.", "A Bader charge is not an oxidation state: in a salt it's usually smaller, and in an alloy it also counts how the atoms share the space.", "Our own script averages the atoms' charges, and gives any maximum of the density on a bond between two like atoms of a non-metal or metalloid to those atoms.", "Electrons between the atoms, as in an electride, count as an atom's unless the density has a maximum there.", "The remaining notes are on the crystal's structure and ground state.", "r²SCAN puts the magnetic metals Cr, Fe and Co too low in energy beside many of their compounds, so one that has been made can seem unstable, most of all where that element is among its competing phases.", "r²SCAN can give a metal moments that are too large, or that the real one lacks, and can choose the wrong order."], "values": {"mean_charges_e": {"Fe": 0.04, "Co": -0.27}, "charges_of_unlike_sites_e": {"Fe1": -0.01, "Fe2": 0.03, "Fe3": 0.04, "Fe4": 0.08}, "mean_basin_volumes_Å3": {"Fe": 11.5, "Co": 12.0}}, "structure": {"cell": {"a": 8.582, "b": 4.017, "c": 5.716, "beta": 109.66}, "sites": [["Fe", "2a", 0, 0, 0], ["Fe", "4i", 0.2452, 0, 0.3746], ["Fe", "4i", 0.2484, 0, 0.8719], ["Fe", "4i", 0.5008, 0, 0.7469], ["Co", "2c", 0, 0, 0.5]], "relaxed_in": "r²SCAN", "starting_structure": "a calculated one from the Alexandria database"}, "ground_state": {"method": "r²SCAN", "program": "our DFT code", "energy_above_hull_meV_per_atom": 5, "magnetic_order": "ferromagnetic"}, "run_times": {"this_property": ["Our DFT code, r²SCAN single point with Bader charges (8 atoms, 972 k-points, spin-polarised): 37 s on 16 vCPUs (AMD EPYC)."]}}